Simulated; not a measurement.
{"formula": "Y4InSi", "space_group": "P2_1/m", "property": "magnetic moments under pressure", "method": {"name": "r²SCAN, from cells of slightly less and more volume with the shape and atoms relaxed, at 0 K", "program": "dft", "known_error": "In our tests of r²SCAN on three strongly magnetic metals, the net moment's fall with pressure was within 12% of the measured one in two of them, but three times too small in YFe₂, and in 29 crystals whose d ln m/d ln V was 1 or more, another meta-GGA found no magnetic order in half, and typically differed by a factor of two in the rest."}, "caution": "Some of these results are doubtful; see the notes after them.", "structure": {"cell": {"a": 5.767, "b": 6.728, "c": 8.586, "beta": 99.72}, "sites": [["Y", "2e", 0.1515, 0.25, 0.0534], ["Y", "2e", 0.8076, 0.25, 0.6383], ["Y", "4f", 0.331, 0.5085, 0.746], ["In", "2e", 0.2348, 0.25, 0.4201], ["Si", "2e", 0.6507, 0.25, 0.9605]], "relaxed_in": "r²SCAN", "starting_structure": "a calculated one from the Alexandria database"}, "values": {"log_moment_slope_with_log_volume": null, "hydrostatic_bulk_modulus_GPa": 52.8}, "ground_state": {"method": "r²SCAN", "program": "dft", "energy_above_hull_meV_per_atom": 61, "magnetic_order": "ferromagnetic", "kind_of_order_is_decided_in_this_method": false}, "notes_on_the_results": {"notes": ["With 2% less and more volume (steps of 0.02 in ln V), and the shape and atoms relaxed, in the same magnetic order, the pressure changes by +1.10 and −1.01 GPa, which is a bulk modulus of 52.8 GPa. Each 1% of volume changes a by 0.39%, b by 0.42% and c by 0.17%, and the angles too.", "The integral of the spin density's size, which is 0.17 μB per atom, changes by −1.57% when squeezed and by +2.71% when stretched. Those make no single slope, as where the spin state changes. The squeezed side alone gives a d ln m/d ln V of 0.78 and the stretched side 1.35, and neither counts as a result.", "Its elastic constants didn't settle whether the structure is mechanically stable, and these results are for it with its symmetry kept.", "The remaining notes are on the crystal's structure and ground state.", "The magnetic order is undecided, since a rougher run with opposed spins, which are slight within the atomic spheres, ended near or below parallel spins and wasn't followed up. DFT often gives a metal weak moments that the real one lacks, so this one's may not be real."]}, "run_times": {"this_property": ["r²SCAN relaxation in a fixed cell, 9 runs (12 atoms, 280 k-points, spin-polarised): from 75 s (3 steps) to 5.3 min (4 steps) on 16 vCPUs, summing to 22 min."]}}